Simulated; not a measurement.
{"formula": "BaScIn", "space_group": "P4/nmm", "property": "optical response and colour of a metal", "method": {"name": "r²SCAN", "program": "dft", "known_error": "In our tests on 21 metals, its reflectance near 633 nm missed the measured one by 4 percentage points in the median, but by 19 to 28 in copper, TiN and AuAl₂, and in an earlier test by 38 in VN."}, "notes": ["The spectrum is that of independent particles, without local fields or spin–orbit coupling. The free electrons' damping isn't calculated, but taken as 0.1 eV. The transitions between bands are smeared by 0.1 eV, and their lifetimes, which would smooth peaks and dips, are left out.", "A reflectance is a flat surface's at normal incidence, and the colour is that of its mirror reflection in daylight. They and ε are means over polarisations. The film is free-standing and has that mean ε, and the sunlight is AM1.5G. The sphere is far smaller than the wavelength, and a value for a range is a mean over photon energy."], "caution": "Some of these results are doubtful; see the notes after them.", "values": {"unscreened_plasma_energy_of_free_electrons_eV": null, "polarisation_of_plasmon_and_onset": "none, as they are those of the mean ε", "lowest_plasmon_eV": null, "interband_onset_eV": null, "reflectance_percent": {"450 nm": 43, "550 nm": 45, "633 nm": 45, "650 nm": 45}, "permittivity_at_633_nm": {"ε1": 2.1, "ε2": 14}, "interband_ε2": {"0.5 eV": 20, "0.75 eV": 26, "1 eV": 24, "1.25 eV": 17, "1.5 eV": 21, "2 eV": 14, "3 eV": 9.6, "5 eV": 4.3}, "colour_CIELAB": {"L*": 73, "a*": -1, "b*": 1, "C*": 1}, "sunlight_absorbed_by_an_opaque_piece_percent": 52, "daylight_through_a_10_nm_film_percent": 34, "width_of_hyperbolic_range_eV": 0.0, "absorption_of_a_small_sphere_in_water_um2_per_um3": {"400 to 700 nm": 21, "700 to 1350 nm": 5.8}, "mean_interband_ε2_from_800_to_2500_nm": 22}, "structure": {"origin_choice": 2, "cell": {"a": 5.139, "c": 7.97}, "sites": [["Ba", "2c", 0.25, 0.25, 0.3518], ["Sc", "2a", 0.75, 0.25, 0], ["In", "2c", 0.25, 0.25, 0.8075]], "relaxed_in": "r²SCAN", "starting_structure": "a calculated one from the Alexandria database"}, "ground_state": {"method": "r²SCAN", "program": "dft", "energy_above_hull_meV_per_atom": 14, "magnetic_order": "none"}, "notes_on_the_results": {"notes": ["In this method it is a semimetal, whose few free carriers depend on how the Fermi level is smeared. Their plasma energy comes out about 0.5 eV (0.5 across c and 0.3 along c), which is too rough to count as a value, and the plasmon gets none either.", "Up to 8 eV, the mean ε₂ of the transitions between bands has local peaks of 29 at 0.8 eV, 21 at 1.6 eV, 7.3 at 4.6 eV and 5.4 at 5.6 eV. It is already over 1 at 0.3 eV, the lowest energy that is looked at, so no onset is given.", "At 633 nm, by axis, ε is 1.5 + 16i across c and 3.1 + 10i along c. Depending on the polarisation, it reflects 49% across c and 38% along c, a contrast of 11 points.", "Between 0.5 and 5 eV, a small sphere of it in water absorbs with its most prominent peak at 4.20 eV, where its cross-section for each volume is 66 μm² per μm³ and ε is −1.4 + 4.2i for the polarisation that absorbs most. By 5 eV that cross-section has risen further, to 101. The sphere's plasmon needs ε₁ near −3.5 and a small ε₂.", "From 2.06 eV to 2.87 eV, ε₁ is negative for one polarisation and positive for another, and that is the widest of several such stretches. But to count as hyperbolic it has to be larger in size than ε₂ in both, and no such range is 0.05 eV wide. Within that stretch it comes nearest at 2.56 eV, where ε is −2.3 + 9.9i across c and 4.0 + 13i along c.", "The remaining notes are on the crystal's structure and ground state.", "The ground state's bands, in r²SCAN, touch or overlap only slightly, and that functional can close a real gap."]}, "run_times": {"this_property": ["r²SCAN single point with independent-particle optics (6 atoms, 294 k-points, 147-point k-mesh for the optics, 112 bands, k·p interpolation between the k-points): 47 s on 4 vCPUs (AMD EPYC)."]}}